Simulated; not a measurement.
{"formula": "Rb2PtF4", "space_group": "P4/mmm", "property": "band gap", "method": {"name": "HSE06, without phonons or spin–orbit coupling, but for the values that name the coupling", "program": "dft", "known_error": "We have no test on such crystals, and in our tests on nine compounds of Pd, Pt or Ir without moments, none an oxide, fluoride or chloride, HSE06 missed the measured gap by 0.3 eV on average, either way."}, "notes": ["If this gap lies between the filled and the empty d levels of Pt, excitations within that shell can absorb light far below it.", "The change that spin–orbit coupling makes to the gap is from HSE06 made self-consistent with it."], "values": {"band_gap_eV": 4.05, "gap_type": "indirect", "valence_top_at": "A", "conduction_bottom_at": "M", "least_direct_gap_eV": 4.12, "least_direct_gap_at": "A", "band_gap_with_spin_orbit_eV": 3.92, "least_direct_gap_with_spin_orbit_eV": 3.99}, "structure": {"cell": {"a": 6.255, "c": 3.741}, "sites": [["Rb", "2e", 0, 0.5, 0.5], ["Pt", "1a", 0, 0, 0], ["F", "4j", 0.2245, 0.2245, 0]], "relaxed_in": "r²SCAN", "starting_structure": "a calculated one from the Alexandria database"}, "ground_state": {"method": "r²SCAN", "program": "dft", "energy_above_hull_meV_per_atom": 44, "band_gap_eV": 2.67, "band_gap_with_spin_orbit_eV": 2.49, "magnetic_order": "none"}, "run_times": {"this_property": ["HSE06 single point (7 atoms, 64 k-points): 5 s on 16 vCPUs (AMD EPYC).", "HSE06 single point with band energies (7 atoms, 45 k-points, bands at 3 k-points): 9 s on 16 vCPUs (Intel Xeon).", "HSE06+SOC single point with band energies (7 atoms, 45 k-points, bands at 3 k-points): 36 s on 16 vCPUs (AMD EPYC).", "Together these used 13 vCPU-minutes."]}}